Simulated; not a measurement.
{"material": "Sc2RuIn", "space_group": "P4/mmm (123)", "method": "Plane-wave PAW DFT in our DFT code, on a perfect, fully ordered crystal, which may really be disordered, or stable only at another pressure or temperature. The main method, r²SCAN, relaxed it at 0 K within its space group, and searched its primitive cell for a lower electronic or magnetic state. Its Fermi surface is in r²SCAN, PBEsol, LAK (the meta-GGA of Lebeda, Aschebrock and Kümmel), HSE06 and r²SCAN with spin–orbit coupling, all from that structure and any moments, with no further search. Spin–orbit coupling is left out unless it's named. The interpolated bands were cut into sheets at a row of energies, for a thermal mean at 295 K, and Chambers's formula was summed over the electrons' semiclassical orbits on them, without magnetic breakdown. Except in any section on phonons, the scattering isn't calculated. Every state is assumed to have either the same mean free path λ or the same relaxation time, whose size then cancels from the weak-field Hall coefficient.", "definitions": "The Hall tensor R is that of E = (R B) × J, and is negative for electrons. Its mean is a third of its trace. The Hall density is 1/|eR|, from that mean, and counts the carriers only for a single round pocket. ρλ is the resistivity times an equal path, and its mean is that of the mean conductivity. The Hall mobility is the size of the mean R over the mean resistivity, so in an anisotropic metal it mixes directions. It's left out where the anisotropy is extreme, or puts it above the mobility for every choice of axes. The ballistic conductance is per area of the named plane. x lies along a, y in the plane of a and b, and z at right angles to both.", "tests": "Our tests, as shares of a Hall tensor's largest component (or of 0.5e-10 m³/C, if that is more), for assumed scattering: in the main method, finer meshes and sheets moved about 4,000 metals' tensors at 0 K by a median 0.3%, about one in 100 by over 10%, and the worst by 56%. Our own sum over the triangles stands in for the orbits where the usual sheets failed, where ρλ differs over tenfold between directions, or where the tensors at 0 and 295 K lie very far apart. In PBEsol, VASP with BoltzTraP2 repeated 131 cells of up to 8 atoms within a median 2.5% for equal paths and 5% for equal times, though a tenth were over about 20% off, and the worst 73%. The finer settings moved the mean transverse magnetoresistance at 100 T nm by a median 0.3% of itself and up to 20%, where it's over 0.001%. HSE06's k-mesh is twice as coarse as the others', and neither it nor the phonons' meshes were tested.", "lab_check": "Our Hall coefficients missed their lab check, which was fixed beforehand for equal paths. In 15 nonmagnetic compounds at room temperature, two of them silicides and none an aluminide, the main method's differed from the measured ones by a median 59%, with one sign wrong, and 5 of 14 elements' signs were wrong too. For equal times the compounds' differed by 57%, with no sign wrong. With the phonons' own scattering they differed by 39%, with no sign wrong, in the 14 that gave a value. Most of the measurements are of films or were read off figures, and three doubtful ones were left out. Other studies of three of our worst misses, which we looked for only afterwards, differ from those used by up to tenfold and lie nearer to ours, so these figures may overstate our errors up to twofold.", "with_the_phonons'_scattering": {"method": "The linearised Boltzmann equation was solved at 295 K, at each functional's own 0 K lattice and without spin–orbit coupling, with harmonic phonons and their couplings from density-functional perturbation theory. It leaves out thermal expansion, anharmonicity, defects and all other scattering. The mean free path is ρλ over the resistivity, averaged over three axes.", "by_method": {"r²SCAN": {"Hall_coefficient_1e-10_m3_C": {"field along a": 2.91, "field along c": 9.23, "mean": 5.01}, "resistivity_uohm_cm": {"along a": 18.0, "along c": 8.87, "mean": 13.4}, "mean_free_path_nm": 13.4, "Hall_mobility_cm2_V_s": 37.0, "cell_lengths_A": [3.297, 3.297, 7.117]}, "PBEsol": {"Hall_coefficient_1e-10_m3_C": {"field along a": 2.91, "field along c": 7.83, "mean": 4.55}, "resistivity_uohm_cm": {"along a": 17.1, "along c": 9.66, "mean": 13.6}, "mean_free_path_nm": 12.4, "Hall_mobility_cm2_V_s": 33.0, "cell_lengths_A": [3.259, 3.259, 7.087]}, "RPBE": {"Hall_coefficient_1e-10_m3_C": {"field along a": 3.13, "field along c": 7.49, "mean": 4.58}, "resistivity_uohm_cm": {"along a": 19.0, "along c": 9.68, "mean": 14.4}, "mean_free_path_nm": 12.4, "Hall_mobility_cm2_V_s": 32.0, "cell_lengths_A": [3.325, 3.325, 7.328]}}, "the_resistivity's_lab_check": "This method missed its lab check. At room temperature the main method differed from the measured phonon-limited resistivities of 10 compounds by a factor of 1.6 on average (7 too low). Studies of one compound can differ by 70%. It differed from 16 less certain values, most of which include defects' resistance, by a factor of 1.9 on average (15 too low)."}, "Hall_coefficient_at_295_K_for_assumed_scattering_1e-10_m3_C": {"r²SCAN": {"equal_mean_free_paths": {"field along a": 3.0, "field along c": 9.27, "mean": 5.09}, "equal_relaxation_times": {"field along a": 2.64, "field along c": 6.12, "mean": 3.8}}, "PBEsol": {"equal_mean_free_paths": {"field along a": 3.22, "field along c": 8.68, "mean": 5.04}, "equal_relaxation_times": {"field along a": 2.79, "field along c": 5.84, "mean": 3.81}}, "LAK": {"equal_mean_free_paths": {"field along a": 2.7, "field along c": 9.55, "mean": 4.99}, "equal_relaxation_times": {"field along a": 2.59, "field along c": 6.53, "mean": 3.9}}, "HSE06": {"equal_mean_free_paths": {"field along a": 2.66, "field along c": 9.52, "mean": 4.95}, "equal_relaxation_times": {"field along a": 2.49, "field along c": 6.2, "mean": 3.72}}, "r²SCAN with spin–orbit coupling": {"equal_mean_free_paths": {"field along a": 2.86, "field along c": 9.46, "mean": 5.06}, "equal_relaxation_times": {"field along a": 2.6, "field along c": 5.92, "mean": 3.71}}}, "its_mean_for_equal_paths": {"sign": "All 5 methods with a value have it positive, though they share that assumption.", "range_across_methods_1e-10_m3_C": 0.14, "as_percent_of_their_mean_size": 2.8}, "from_that_mean": {"r²SCAN": {"sign": "as of holes", "Hall_density_1e22_per_cm3": 1.23, "Hall_density_per_atom": 0.237, "Hall_mobility_for_each_nm_of_path_cm2_V_s": 2.82}, "PBEsol": {"sign": "as of holes", "Hall_density_1e22_per_cm3": 1.24, "Hall_density_per_atom": 0.239, "Hall_mobility_for_each_nm_of_path_cm2_V_s": 2.88}, "LAK": {"sign": "as of holes", "Hall_density_1e22_per_cm3": 1.25, "Hall_density_per_atom": 0.242, "Hall_mobility_for_each_nm_of_path_cm2_V_s": 2.67}, "HSE06": {"sign": "as of holes", "Hall_density_1e22_per_cm3": 1.26, "Hall_density_per_atom": 0.244, "Hall_mobility_for_each_nm_of_path_cm2_V_s": 2.56}, "r²SCAN with spin–orbit coupling": {"sign": "as of holes", "Hall_density_1e22_per_cm3": 1.23, "Hall_density_per_atom": 0.238, "Hall_mobility_for_each_nm_of_path_cm2_V_s": 2.77}}, "by_band_in_r²SCAN_for_equal_paths": {"about": "The bands near the Fermi level, upwards in energy, but for those with next to no part. Two that a screw axis sticks together on a face of the zone count as one.", "bands": [{"percent_of_the_conductivity": 10.6, "part_of_the_mean_Hall_coefficient_1e-10_m3_C": 3.18}, {"percent_of_the_conductivity": 89.4, "part_of_the_mean_Hall_coefficient_1e-10_m3_C": 1.91}]}, "magnetoresistance": {"about": "The rise of the resistivity in a field, in % and to no finer than 0.001, for equal paths. It depends only on the field times the path. A mean is over fields and currents along x, y and z. These values have no lab check.", "transverse_mean": {"r²SCAN": {"100 T nm": 1.2, "1000 T nm": 32.0}, "PBEsol": {"100 T nm": 1.2, "1000 T nm": 34.0}, "LAK": {"100 T nm": 1.2, "1000 T nm": 31.0}, "HSE06": {"100 T nm": 1.1, "1000 T nm": 31.0}, "r²SCAN with spin–orbit coupling": {"100 T nm": 1.0, "1000 T nm": 31.0}}, "longitudinal_mean": {"r²SCAN": {"100 T nm": 0.26, "1000 T nm": 3.4}, "PBEsol": {"100 T nm": 0.25, "1000 T nm": 3.4}, "LAK": {"100 T nm": 0.28, "1000 T nm": 3.4}, "HSE06": {"100 T nm": 0.27, "1000 T nm": 3.1}, "r²SCAN with spin–orbit coupling": {"100 T nm": 0.15, "1000 T nm": 2.6}}, "in_r²SCAN_at_100_T_nm": {"field along x": {"current along x": 0.34, "current along y": 1.5, "current along z": 0.54}, "field along y": {"current along x": 1.5, "current along y": 0.34, "current along z": 0.54}, "field along z": {"current along x": 1.7, "current along y": 1.7, "current along z": 0.088}}}, "Fermi_surface": {"r²SCAN": {"rho_lambda_1e-16_ohm_m2": {"along a": 23.4, "along c": 12.4, "mean": 18.1}, "mean_speed_1e5_m_s": 6.91, "ballistic_conductance_1e15_S_m2": {"(001)": 0.476, "(100)": 0.307, "(110)": 0.349, "(101)": 0.382, "(111)": 0.388}}, "PBEsol": {"rho_lambda_1e-16_ohm_m2": {"along a": 22.6, "along c": 12.1, "mean": 17.5}, "mean_speed_1e5_m_s": 6.34, "ballistic_conductance_1e15_S_m2": {"(001)": 0.489, "(100)": 0.318, "(110)": 0.361, "(101)": 0.394, "(111)": 0.4}}, "LAK": {"rho_lambda_1e-16_ohm_m2": {"along a": 24.1, "along c": 12.9, "mean": 18.7}, "mean_speed_1e5_m_s": 7.08, "ballistic_conductance_1e15_S_m2": {"(001)": 0.46, "(100)": 0.3, "(110)": 0.339, "(101)": 0.37, "(111)": 0.375}}, "HSE06": {"rho_lambda_1e-16_ohm_m2": {"along a": 25.6, "along c": 13.0, "mean": 19.3}, "mean_speed_1e5_m_s": 8.21, "ballistic_conductance_1e15_S_m2": {"(001)": 0.452, "(100)": 0.282, "(110)": 0.322, "(101)": 0.355, "(111)": 0.359}}, "r²SCAN with spin–orbit coupling": {"rho_lambda_1e-16_ohm_m2": {"along a": 23.9, "along c": 12.4, "mean": 18.3}, "mean_speed_1e5_m_s": 6.84, "ballistic_conductance_1e15_S_m2": {"(001)": 0.473, "(100)": 0.304, "(110)": 0.341, "(101)": 0.379, "(111)": 0.38}}}, "at_0_K": {"Hall_coefficient_1e-10_m3_C": {"r²SCAN": {"equal_mean_free_paths": {"field along a": 2.98, "field along c": 9.38, "mean": 5.12}, "equal_relaxation_times": {"field along a": 2.65, "field along c": 6.23, "mean": 3.84}}}, "largest_change_of_a_component_with_finer_meshes_and_sheets_in_r²SCAN": {"equal_mean_free_paths": {"1e-10_m3_C": 0.012, "percent_of_the_largest_component": 0.1}, "equal_relaxation_times": {"1e-10_m3_C": 0.022, "percent_of_the_largest_component": 0.3}}}, "copper_calculated_likewise": {"Hall_coefficient_at_295_K_1e-10_m3_C": {"with_the_phonons'_scattering": {"r²SCAN": -0.399, "PBEsol": -0.389, "RPBE": -0.477}, "equal_mean_free_paths": {"r²SCAN": -0.357, "PBEsol": -0.358, "LAK": -0.35, "HSE06": -0.375}, "equal_relaxation_times": {"r²SCAN": -0.452, "PBEsol": -0.453, "LAK": -0.444, "HSE06": -0.472}}, "transverse_magnetoresistance_at_100_T_nm_percent": {"r²SCAN": 0.027, "PBEsol": 0.027, "LAK": 0.027, "HSE06": 0.028}}, "structure_in_r²SCAN": {"conventional_cell": {"lengths_A": [3.2965, 3.2965, 7.1168], "angles_deg": [90.0, 90.0, 90.0]}, "primitive_vectors_A": [[3.2965, 0.0, 0.0], [0.0, 3.2965, 0.0], [0.0, 0.0, 7.1168]], "fractional_sites": [["Sc", 0.0, 0.0, 0.2117], ["Sc", 0.0, 0.0, 0.7883], ["Ru", 0.5, 0.5, 0.0], ["In", 0.5, 0.5, 0.5]]}, "run_times": ["r²SCAN relaxation of the crystal, with a search for lower electronic states, in our DFT code (4 atoms): 68 s on 32 vCPUs (AMD EPYC).", "r²SCAN Fermi sheets at 295 K, with their orbits in a magnetic field, in our DFT code (4 atoms): 170 s on 16 vCPUs (Intel Xeon).", "r²SCAN Fermi sheets at 0 K, with their orbits in a magnetic field, in our DFT code, 2 runs (4 atoms): 13 to 56 s each on 16 vCPUs (Intel Xeon).", "PBEsol Fermi sheets at 295 K, with their orbits in a magnetic field, in our DFT code (4 atoms): 61 s on 16 vCPUs (Intel Xeon).", "LAK Fermi sheets at 295 K, with their orbits in a magnetic field, in our DFT code (4 atoms): 44 s on 16 vCPUs (AMD EPYC).", "HSE06 Fermi sheets at 295 K, with their orbits in a magnetic field, in our DFT code (4 atoms): 135 s on 16 vCPUs (Intel Xeon).", "r²SCAN with spin–orbit coupling Fermi sheets at 295 K, with their orbits in a magnetic field, in our DFT code (4 atoms): 86 s on 16 vCPUs (AMD EPYC 9755).", "r²SCAN phonons and their Hall coefficient, in our DFT code (4 atoms): 253 s on 32 vCPUs (AMD EPYC).", "PBEsol relaxation of the crystal, with a search for lower electronic states, in our DFT code (4 atoms): 39 s on 32 vCPUs (Intel Xeon).", "PBEsol phonons and their Hall coefficient, in our DFT code (4 atoms): 267 s on 32 vCPUs (Intel Xeon).", "RPBE relaxation of the crystal, with a search for lower electronic states, in our DFT code (4 atoms): 151 s on 32 vCPUs (Intel Xeon).", "RPBE phonons and their Hall coefficient, in our DFT code (4 atoms): 228 s on 32 vCPUs (Intel Xeon)."]}